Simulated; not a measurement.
{"formula": "BaBi2O4", "space_group": "C2/m", "property": "point defect", "of": {"defect": "interstitial O"}, "method": {"name": "HSE06 supercell at one k-point, with the atoms held where r²SCAN+rVV10 left them after a search in PBEsol, and corrected for its size", "program": "VASP 6.6.1, with our DFT code for the band gap and the permittivities, and pydefect 0.10.1 for the correction", "known_error": "This sort of defect wasn't checked systematically, but donors' levels deeper than 0.1 eV were 0.3 eV from measured ones on average, and anion vacancies' 0.5 eV."}, "notes": ["Charges from 0 to −2 were calculated, in a supercell of 56 atoms whose images lie 10.7 Å apart. There, at one mean-value k-point, away from Γ, VASP relaxed nine defect structures with PBEsol, and then, with r²SCAN+rVV10, the best at each charge that the defect held. A relaxation stops, often at its first step in the second functional, once it is predicted to gain under 4 meV more in the first or 8 meV in the second, and that gain is counted. One that runs out of steps may have up to 50 meV left. The size correction (after Kumagai and Oba) uses a static permittivity of 9 to 38 by axis.", "Each charge's spin was chosen at a k-point that splits degenerate levels, and in PBEsol unless another came close there, so a higher one may be the true one. Only its likeliest places were calculated, so a lower one may have been missed. Only the nearest neighbours are listed, so longer bonds may be left out.", "The remaining notes are on the crystal's structure and ground state.", "Without spin–orbit coupling, a wide gap in r²SCAN+rVV10 of an oxide of Bi is typically within about 10% of the measured edge of absorption.", "With spin–orbit coupling a gap in r²SCAN+rVV10 is usually too narrow, so it needn't be nearer the real one than the gap without."], "caution": "Some of these results are doubtful; see the notes after them.", "structure": {"cell": {"a": 19.614, "b": 4.425, "c": 6.076, "beta": 91.65}, "sites": [["Ba", "4i", 0.232, 0, 0.2672], ["Bi", "4i", 0.0993, 0, 0.8142], ["Bi", "4i", 0.4296, 0, 0.736], ["O", "4i", 0.0843, 0, 0.165], ["O", "4i", 0.2022, 0, 0.8403], ["O", "4i", 0.3367, 0, 0.5785], ["O", "4i", 0.4033, 0, 0.0739]], "relaxed_in": "r²SCAN+rVV10", "starting_structure": "a calculated one, made by putting other elements into a structure from the Materials Project or the Crystallography Open Database and relaxing it with the learned potential PET-OMat"}, "values": {"host_band_gap_eV": 3.72, "stable_charges": [0, -1, -2], "further_charges_may_be_stable": true, "transition_levels": [{"charges": "0/-1", "above_valence_band_eV": 2.06, "below_conduction_band_eV": 1.66}, {"charges": "-1/-2", "above_valence_band_eV": 2.12, "below_conduction_band_eV": 1.6}]}, "ground_state": {"method": "r²SCAN+rVV10", "program": "our DFT code", "energy_above_hull_meV_per_atom": 0, "magnetic_order": "none"}, "notes_on_the_results": {"notes": ["VASP then ran HSE06 on four of the defect's structures and on the perfect cell, with the atoms held. Those are the states that were stable in r²SCAN or might become so, and the hybrid hasn't tested any other charge. The valence-band top is the perfect cell's highest level, moved by r²SCAN's step from its k-point to the true top, and the gap of 3.7 eV is HSE06's by our DFT code. These values leave out spin–orbit coupling, which narrows the ground state's gap by 0.16 eV.", "As the Fermi level rises through the gap, the defect's charge goes from 0 to −1, then −2. (0/−1) lies 2.06 eV above the valence-band top and 1.66 eV below the conduction-band bottom. (−1/−2) lies 2.12 eV above the valence-band top and 1.60 eV below the conduction-band bottom. No positive state was found to be stable in the gap.", "Counting from the valence-band top, the study from r²SCAN+rVV10's energies, in the same gap, has (0/−1) at 1.92 eV; (−1/−2) at 2.04 eV.", "At a charge of −2, it has 4 Bi at 2.33 to 2.75 Å. At a charge of −1, with one unpaired electron and 43% of the atoms' spin on one O, it has 2 Bi at 2.18 to 2.58 Å and 1 O at 2.65 Å. At a charge of 0, it has 1 Bi at 2.02 Å.", "No run was made at a positive charge, since the search stops where PBEsol shows no level of the defect's own for more holes, so such a state isn't ruled out.", "The charge −1 is stable by only 0.03 eV, which is within this method's error, so it may not be stable at all. In such a compound of Bi, HSE06's gap may be too wide as well as too narrow, and the levels' depths err with it.", "The remaining notes are on the crystal's structure and ground state.", "The crystal's relaxation moved far from the starting structure."]}, "run_times": {"this_property": ["Our DFT code, r²SCAN single point (14 atoms, 36 k-points): 8 s on 4 vCPUs (AMD EPYC 9R45).", "Our DFT code, r²SCAN single point (14 atoms, 144 k-points): 12 s on 16 vCPUs (AMD EPYC).", "Our DFT code, r²SCAN single point with band energies, 4 runs (14 atoms): from 13 s (100 k-points, bands at 4 k-points) to 29 s (36 k-points, bands at 90 k-points) on 4 vCPUs (Intel Xeon), summing to 86 s.", "Our DFT code, HSE06 single point with band energies (14 atoms, 25 k-points, bands at 6 k-points): 93 s on 16 vCPUs (AMD EPYC).", "Our DFT code, r²SCAN DFPT Γ-point phonons, permittivity and Born charges with their ground state (14 atoms, 36 k-points, further k-points of its own for the field's response): 1.7 min on 4 vCPUs (Intel Xeon 6975P-C).", "pydefect, finite-size charge corrections, 15 runs: 2 to 4 s each on 4 vCPUs (AMD EPYC), summing to 42 s.", "Its runs, timed or not, include those on the perfect crystal, and the semilocal search for the defect's structures."]}}